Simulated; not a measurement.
{"formula": "Zr2NiRh", "space_group": "P2_1/m", "property": "orbital make-up of the electronic states", "method": {"name": "r²SCAN, with Löwdin's projections of the states", "program": "our DFT code", "known_error": "In our tests on 61 crystals, our DFT code and VASP agreed within 0.05 eV on a centre and 1 point on a share nine times in ten, but another choice of orbitals often changes a share by 10 to 60% of itself, and typically moves a centre by 0.1 eV, or by 0.3 for an early metal's d and 0.7 for a metal's p."}, "notes": ["Our DFT code projects the states on free atoms' orbitals, made orthogonal by Löwdin's method, and our own script averages over energy, so counts and shares are approximate.", "A shell's centre is the mean energy of the middle 80% of its filled states, over all its element's atoms, and its marks are the means around their 10% and 90% points. Its count includes its share of the bonds, so a formally empty shell has one too.", "Energies are from the Fermi level, and states are counted down to −12 eV, or −17 for Zr 4d. A shell may have gaps between its marks, so its centre is a mean and needn't be a level. Weight in a distant band can pull a mark far out, and the centre too.", "Densities of states are of both spins, and are converged to about 5%, except beside narrow peaks and in dips. Those at the Fermi level are averaged over about 0.1 eV, so beside a steep edge they take in its tail.", "The rest of the states lies in shells that aren't named, such as most elements' outer s, or in no orbital, as between the atoms. Most metals' empty p shells aren't projected on, so their neighbours' counts and shares take in part of that weight."], "structure": {"cell": {"a": 5.291, "b": 4.184, "c": 6.601, "beta": 108.05}, "sites": [["Zr", "2e", 0.2127, 0.25, 0.4313], ["Zr", "2e", 0.225, 0.25, 0.9309], ["Ni", "2e", 0.6758, 0.25, 0.2992], ["Rh", "2e", 0.6783, 0.25, 0.789]], "relaxed_in": "r²SCAN", "starting_structure": "a calculated one from the Alexandria database"}, "values": {"filled_shells": {"Zr 4d": {"electrons_per_atom": 3.0, "centre_eV": -2.35, "lower_mark_eV": -4.2, "upper_mark_eV": -0.3}, "Ni 3d": {"electrons_per_atom": 8.8, "centre_eV": -2.11, "lower_mark_eV": -3.4, "upper_mark_eV": -1.3}, "Rh 4d": {"electrons_per_atom": 8.3, "centre_eV": -3.1, "lower_mark_eV": -4.2, "upper_mark_eV": -1.5}}, "states_at_the_fermi_level_per_eV_per_atom": 0.76, "mean_states_per_eV_per_atom_in_ranges_from_the_fermi_level": {"−1.5 to 0 eV": 0.73, "−0.3 to 0 eV": 0.77, "0 to 0.3 eV": 0.62, "0 to 1.5 eV": 0.82}, "shares_at_the_fermi_level_percent": {"Zr 4d": 61, "Ni 3d": 10, "Rh 4d": 7, "the rest": 21}, "states_at_the_fermi_level_per_eV_per_atom_of_its_element": {"Zr 4d": 0.93, "Ni 3d": 0.31, "Rh 4d": 0.22}}, "ground_state": {"method": "r²SCAN", "program": "our DFT code", "energy_above_hull_meV_per_atom": 12, "magnetic_order": "none"}, "notes_on_the_results": {"notes": ["Within 1.5 eV of the Fermi level the density of states, per eV and atom and averaged over about 0.1 eV, is highest (1.60) at the lower end of that range. Within 1.5 eV of the Fermi level it is lowest (0.45) at −1.20 eV."]}, "run_times": {"this_property": ["Our DFT code, r²SCAN single point with density of states (8 atoms, 378 k-points, 2,288-point k-mesh for the density of states): 43 s on 16 vCPUs (Intel Xeon)."]}}